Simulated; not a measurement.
{"formula": "Sc6SiSe5", "space_group": "C2/m", "property": "electron–phonon coupling and superconductivity", "method": {"name": "Harmonic phonons and their coupling to the electrons by linear response in r²SCAN, without spin–orbit coupling, and then the isotropic Eliashberg equations, with an assumed μ* of 0.13, the conventional value (arXiv:cond-mat/9604124), which we take at the phonons' root mean square energy", "program": "dft", "known_error": "In our tests on 39 superconductors it gave 0.3 to 5.5 times the measured transition temperature, and typically 1.3 times, on 20 its λ was typically 1.5 times the value inferred from experiment, and a few metals that hardly superconduct, or don't, got transitions of up to 12 K."}, "notes": ["The mesh of phonons stands for a supercell 12 Å wide. The electrons' smearing of 0.4 eV, with which the phonons were calculated, can hide a weak charge-density wave. For the sums over the Fermi surface, the phonons and their coupling were interpolated onto a much denser mesh.", "A transition temperature of zero means that none was found down to 0.1 K."], "caution": "Some of these results are doubtful; see the notes after them.", "values": {"electron_phonon_coupling_lambda": 0.3, "lambda_by_the_element_that_moves": {"Sc": 0.16, "Si": 0.01, "Se": 0.13}, "three_lowest_branches_share_of_lambda_percent": 12, "most_strongly_coupled_share_of_the_zone_that_gives_half_of_lambda_percent": 46, "superconducting_temperature_K": 0.0, "superconducting_temperature_at_other_mu_star_K": {"0.10": 0, "0.16": 0}, "superconducting_temperature_anisotropic_K": 0.0, "sommerfeld_coefficient_with_phonon_enhancement_mJ_per_K2_per_mol_of_formula_units": 19, "states_of_both_spins_at_fermi_level_per_eV_per_atom": 0.51, "plasma_energy_eV": 3.7, "root_mean_square_fermi_speed_1e6_m_per_s": 0.46, "coupling_weighted_logarithmic_mean_phonon_energy_meV": 19, "coupling_weighted_root_mean_square_phonon_energy_meV": 22, "lambda_times_mean_square_phonon_energy_meV2": 150, "phonon_energy_below_which_half_of_lambda_lies_meV": 21, "highest_phonon_energy_meV": 48}, "structure": {"cell": {"a": 6.697, "b": 11.611, "c": 6.709, "beta": 109.38}, "sites": [["Sc", "4i", 0.236, 0, 0.7616], ["Sc", "8j", 0.2371, 0.1576, 0.2388], ["Si", "2a", 0, 0, 0], ["Se", "2d", 0, 0.5, 0.5], ["Se", "4g", 0, 0.3337, 0], ["Se", "4h", 0, 0.1707, 0.5]], "relaxed_in": "r²SCAN", "starting_structure": "a calculated one from the Alexandria database"}, "ground_state": {"method": "r²SCAN", "program": "dft", "energy_above_hull_meV_per_atom": 0, "magnetic_order": "none"}, "notes_on_the_results": {"notes": ["With an eighth of the points on the mesh for the Fermi surface, λ comes out within 1%. The full mesh's density of states is within 3% of the converged one. The phonons' own mesh wasn't refined. At q = (0, 1, 0), q = (0, 1, 0.5), q = (0.5, 0.5, 0) and q = (0.5, 0.5, −0.5) in the reciprocal axes of the cell that is given, where a distortion would double the primitive cell, the phonons are merely interpolated, so an instability there could be missed."]}, "run_times": {"this_property": ["r²SCAN single point, 2 runs (12 atoms): 9 s (36 k-points) and 52 s (420 k-points) on 4 vCPUs (Intel Xeon 6975P-C).", "r²SCAN relaxation (12 atoms, 180 k-points, 3 steps): 23 s on 4 vCPUs (AMD EPYC 9R45).", "r²SCAN DFPT electron–phonon coupling with its ground state, Boltzmann resistivity and Eliashberg equations (12 atoms, 162 k-points, 6-point q-mesh, 3,072-point fine k- and q-mesh): 2.0 h on 60 vCPUs (Intel Xeon).", "Together these used 118 vCPU-hours."]}}